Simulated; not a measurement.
{"formula": "C22H22I8N4S4", "space_group": "P-1", "property": "orbital make-up of the electronic states", "method": {"name": "r²SCAN+rVV10, with Löwdin's projections of the states", "program": "our DFT code", "known_error": "In our tests on 61 crystals, our DFT code and VASP agreed within 0.05 eV on a centre and 1 point on a share nine times in ten, but another choice of orbitals often changes a share by 10 to 60% of itself, and typically moves a centre by 0.1 eV, or by 0.3 for an early metal's d and 0.7 for a metal's p."}, "notes": ["Our DFT code projects the states on free atoms' orbitals, made orthogonal by Löwdin's method, and our own script averages over energy, so counts and shares are approximate.", "A shell's centre is the mean energy of the middle 80% of its filled states, over all its element's atoms, and its marks are the means around their 10% and 90% points. Its count includes its share of the bonds, so a formally empty shell has one too.", "Energies are from the valence-band top, and states are counted down to −12 eV. A shell may have gaps between its marks, so its centre is a mean and needn't be a level. Weight in a distant band can pull a mark far out, and the centre too.", "The shares of the highest filled and the lowest empty state are means over any states that are degenerate with them. Those within 0.3 eV can differ, since a flatter band nearby can outweigh that state.", "The rest of the states lies in shells that aren't named, such as most elements' outer s, or in no orbital, as between the atoms.", "These states are calculated without spin–orbit coupling, which would split I 5p.", "The remaining notes are on the crystal's structure and ground state.", "The gap in r²SCAN+rVV10 is typically 20 to 30% too narrow, by our tests.", "With spin–orbit coupling a gap in r²SCAN+rVV10 is usually too narrow, so it needn't be nearer the real one than the gap without."], "caution": "Some of these results are doubtful; see the notes after them.", "values": {"filled_shells": {"C 2p": {"electrons_per_atom": 2.7, "centre_eV": -5.4, "lower_mark_eV": -9.3, "upper_mark_eV": -2.0}, "H 1s": {"electrons_per_atom": 0.6, "centre_eV": -6.36, "lower_mark_eV": -10.0, "upper_mark_eV": -3.8}, "N 2p": {"electrons_per_atom": 3.3, "centre_eV": -5.55, "lower_mark_eV": -10.6, "upper_mark_eV": -1.9}, "S 3p": {"electrons_per_atom": 3.8, "centre_eV": -3.12, "lower_mark_eV": -7.0, "upper_mark_eV": -0.5}, "I 5p": {"electrons_per_atom": 5.2, "centre_eV": -1.38, "lower_mark_eV": -3.7, "upper_mark_eV": -0.2}}, "shares_within_0.3_eV_of_the_valence_band_top_percent": {"I 5p": 76, "S 3p": 13, "C 2p": 8, "N 2p": 1, "the rest": 1}, "shares_within_0.3_eV_of_the_conduction_band_bottom_percent": {"I 5p": 94, "the rest": 5}, "shares_of_the_highest_filled_state_percent": {"I 5p": 81, "S 3p": 10, "C 2p": 7, "N 2p": 1, "the rest": 1}, "shares_of_the_lowest_empty_state_percent": {"I 5p": 94, "the rest": 6}}, "structure": {"cell": {"a": 9.375, "b": 9.564, "c": 11.356, "alpha": 95.75, "beta": 98.73, "gamma": 112.72}, "sites": [["C", "2i", 0.0092, 0.0366, 0.659], ["C", "2i", 0.0136, 0.6202, 0.8862], ["C", "2i", 0.0415, 0.9077, 0.6483], ["C", "2i", 0.0941, 0.5348, 0.8457], ["C", "2i", 0.137, 0.6832, 0.2134], ["C", "2i", 0.1481, 0.4524, 0.1249], ["C", "2i", 0.1862, 0.9181, 0.7111], ["C", "2i", 0.2256, 0.6082, 0.1752], ["C", "2i", 0.2555, 0.1822, 0.7901], ["C", "2i", 0.2944, 0.0557, 0.7821], ["C", "2i", 0.3624, 0.5, 0.7954], ["H", "2i", 0.0453, 0.199, 0.4069], ["H", "2i", 0.0786, 0.7406, 0.9263], ["H", "2i", 0.082, 0.2657, 0.7495], ["H", "2i", 0.101, 0.9622, 0.3853], ["H", "2i", 0.1928, 0.8043, 0.2535], ["H", "2i", 0.2124, 0.3879, 0.0935], ["H", "2i", 0.2155, 0.8189, 0.7035], ["H", "2i", 0.2881, 0.4425, 0.7064], ["H", "2i", 0.3518, 0.6697, 0.185], ["H", "2i", 0.408, 0.0664, 0.8304], ["H", "2i", 0.4807, 0.5707, 0.7833], ["N", "2i", 0.0202, 0.386, 0.7963], ["N", "2i", 0.115, 0.169, 0.7288], ["S", "2i", 0.2992, 0.6361, 0.8653], ["S", "2i", 0.3832, 0.3558, 0.8839], ["I", "1a", 0, 0, 0], ["I", "1f", 0.5, 0, 0.5], ["I", "2i", 0.1604, 0.5512, 0.4966], ["I", "2i", 0.324, 0.0723, 0.1232], ["I", "2i", 0.452, 0.2876, 0.5107]], "relaxed_in": "r²SCAN+rVV10", "starting_structure": "a measured one from the Crystallography Open Database"}, "ground_state": {"method": "r²SCAN+rVV10", "program": "our DFT code", "energy_above_hull_meV_per_atom": 211, "magnetic_order": "none"}, "notes_on_the_results": {"notes": ["What a shell has below the lowest energy that is counted, as in the 2s bands of N, O and F, is left out, so its count can be short. That limit may run through a band here, so the marks and centres of H 1s and N 2p may depend on it.", "The remaining notes are on the crystal's structure and ground state.", "The ground state's band edges weren't searched for again with spin–orbit coupling, so its gap with that may be too wide."]}, "run_times": {"this_property": ["Our DFT code, r²SCAN+rVV10 single point with density of states (60 atoms, 3×3×3 k-mesh, 245-point k-mesh for the density of states): 5.7 min on 16 vCPUs (Intel Xeon)."]}}